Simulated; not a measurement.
{"formula": "HfZn3", "space_group": "P6_3/mmc", "property": "orbital make-up of the electronic states", "method": {"name": "r²SCAN, with Löwdin's projections of the states", "program": "our DFT code", "known_error": "In our tests on 61 crystals, our DFT code and VASP agreed within 0.05 eV on a centre and 1 point on a share nine times in ten, but another choice of orbitals often changes a share by 10 to 60% of itself, and typically moves a centre by 0.1 eV, or by 0.3 for an early metal's d and 0.7 for a metal's p."}, "notes": ["Our DFT code projects the states on free atoms' orbitals, made orthogonal by Löwdin's method, and our own script averages over energy, so counts and shares are approximate.", "A shell's centre is the mean energy of the middle 80% of its filled states, over all its element's atoms, and its marks are the means around their 10% and 90% points. Its count includes its share of the bonds, so a formally empty shell has one too.", "In our tests against measurement (in arXiv:1505.05245 and arXiv:2007.11150), r²SCAN put the d states of Zn and Cd 1.6 to 3.2 eV too high.", "Energies are from the Fermi level, and states are counted down to −17 eV. A shell may have gaps between its marks, so its centre is a mean and needn't be a level. Weight in a distant band can pull a mark far out, and the centre too.", "Densities of states are of both spins, and are converged to about 5%, except beside narrow peaks and in dips. Those at the Fermi level are averaged over about 0.1 eV, so beside a steep edge they take in its tail.", "The rest of the states lies in shells that aren't named, such as most elements' outer s, or in no orbital, as between the atoms. Most metals' empty p shells aren't projected on, so their neighbours' counts and shares take in part of that weight.", "These states are calculated without spin–orbit coupling, which would split Hf 5d."], "values": {"filled_shells": {"Hf 5d": {"electrons_per_atom": 4.1, "centre_eV": -2.19, "lower_mark_eV": -6.3, "upper_mark_eV": -0.4}, "Zn 3d": {"electrons_per_atom": 9.9, "centre_eV": -7.59, "lower_mark_eV": -8.1, "upper_mark_eV": -7.1}}, "states_at_the_fermi_level_per_eV_per_atom": 0.45, "mean_states_per_eV_per_atom_in_ranges_from_the_fermi_level": {"−1.5 to 0 eV": 0.47, "−0.3 to 0 eV": 0.38, "0 to 0.3 eV": 0.33, "0 to 1.5 eV": 0.35}, "shares_at_the_fermi_level_percent": {"Hf 5d": 63, "Zn 3d": 3, "the rest": 34}, "states_at_the_fermi_level_per_eV_per_atom_of_its_element": {"Hf 5d": 1.13, "Zn 3d": 0.017}}, "structure": {"cell": {"a": 5.783, "c": 4.321}, "sites": [["Hf", "2c", "1/3", "2/3", 0.25], ["Zn", "6h", 0.842, 0.684, 0.25]], "relaxed_in": "r²SCAN", "starting_structure": "a calculated one from the Materials Project"}, "ground_state": {"method": "r²SCAN", "program": "our DFT code", "energy_above_hull_meV_per_atom": 8, "magnetic_order": "none"}, "notes_on_the_results": {"notes": ["Within 1.5 eV of the Fermi level the density of states, per eV and atom and averaged over about 0.1 eV, is highest (0.64) at +1.15 eV. It stays above half of that from +0.98 to +1.38 eV. Within 1.5 eV of the Fermi level it is lowest (0.21) at the upper end of that range."]}, "run_times": {"this_property": ["Our DFT code, r²SCAN single point with density of states (8 atoms, 392 k-points, 2,535-point k-mesh for the density of states): 31 s on 4 vCPUs (AMD EPYC)."]}}